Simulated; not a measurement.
{"formula": "Rb3Nb2S11", "space_group": "P2_1/c", "property": "electric field gradients and quadrupole couplings", "method": {"name": "r²SCAN+rVV10", "program": "dft", "known_error": "In our tests on 74 crystals, 83 quadrupole couplings of various elements lay typically 10% from the measured ones, and within 25% four times in five, though small ones can be far off."}, "notes": ["The gradients are for atoms at rest. Vzz is the tensor's principal value of largest size. A coupling is the size of eQVzz/h, for the isotope's tabulated quadrupole moment Q (Stone, IAEA, INDC(NDS)-0833, 2021). A site's number counts its element's sites in the structure's order.", "The remaining notes are on the crystal's structure and ground state.", "The gap in r²SCAN+rVV10 is typically 20 to 30% too narrow, by our tests."], "caution": "Some of these results are doubtful; see the notes after them.", "structure": {"cell": {"a": 11.738, "b": 7.973, "c": 19.13, "beta": 104.83}, "sites": [["Rb", "4e", 0.0051, 0.1707, 0.3414], ["Rb", "4e", 0.2313, 0.1839, 0.1159], ["Rb", "4e", 0.4548, 0.148, 0.356], ["Nb", "4e", 0.1994, 0.7316, 0.995], ["Nb", "4e", 0.2873, 0.6344, 0.3357], ["S", "4e", 0.0038, 0.1254, 0.5151], ["S", "4e", 0.0796, 0.5126, 0.4529], ["S", "4e", 0.1023, 0.7268, 0.8382], ["S", "4e", 0.2002, 0.6069, 0.7763], ["S", "4e", 0.2247, 0.081, 0.762], ["S", "4e", 0.2583, 0.0536, 0.4712], ["S", "4e", 0.2548, 0.0059, 0.9497], ["S", "4e", 0.2623, 0.7359, 0.6137], ["S", "4e", 0.3752, 0.6359, 0.9603], ["S", "4e", 0.4771, 0.7137, 0.3127], ["S", "4e", 0.4885, 0.5618, 0.4027]], "relaxed_in": "r²SCAN+rVV10", "starting_structure": "a measured one from the Crystallography Open Database"}, "values": {"sites": {"Rb1": {"Vzz_1e21_V_per_m2": -2.11, "asymmetry": 0.86, "isotope": "87Rb", "quadrupole_coupling_size_MHz": 6.8, "highest_NQR_line_MHz": 3.8}, "Rb2": {"Vzz_1e21_V_per_m2": 2.47, "asymmetry": 0.81, "isotope": "87Rb", "quadrupole_coupling_size_MHz": 7.97, "highest_NQR_line_MHz": 4.39}, "Rb3": {"Vzz_1e21_V_per_m2": -2.4, "asymmetry": 0.58, "isotope": "87Rb", "quadrupole_coupling_size_MHz": 7.74, "highest_NQR_line_MHz": 4.08}, "Nb1": {"Vzz_1e21_V_per_m2": 6.08, "asymmetry": 0.37, "Vzz_axis": "towards a neighbouring S", "isotope": "93Nb", "quadrupole_coupling_size_MHz": 47.0, "highest_NQR_line_MHz": 7.75}, "Nb2": {"Vzz_1e21_V_per_m2": 7.87, "asymmetry": 0.31, "Vzz_axis": "at 22° to its shortest bond (to S)", "isotope": "93Nb", "quadrupole_coupling_size_MHz": 60.9, "highest_NQR_line_MHz": 10.1}, "S1": {"Vzz_1e21_V_per_m2": 23.5, "asymmetry": 0.41, "isotope": "33S", "quadrupole_coupling_size_MHz": 39.4, "highest_NQR_line_MHz": 20.2}, "S2": {"Vzz_1e21_V_per_m2": 23.7, "asymmetry": 0.49, "isotope": "33S", "quadrupole_coupling_size_MHz": 39.7, "highest_NQR_line_MHz": 20.6}, "S3": {"Vzz_1e21_V_per_m2": 22.9, "asymmetry": 0.45, "isotope": "33S", "quadrupole_coupling_size_MHz": 38.4, "highest_NQR_line_MHz": 19.8}, "S4": {"Vzz_1e21_V_per_m2": 22.7, "asymmetry": 0.64, "isotope": "33S", "quadrupole_coupling_size_MHz": 38.1, "highest_NQR_line_MHz": 20.3}, "S5": {"Vzz_1e21_V_per_m2": -3.18, "asymmetry": 0.21, "isotope": "33S", "quadrupole_coupling_size_MHz": 5.34, "highest_NQR_line_MHz": 2.69}, "S6": {"Vzz_1e21_V_per_m2": 22.1, "asymmetry": 0.61, "isotope": "33S", "quadrupole_coupling_size_MHz": 37.1, "highest_NQR_line_MHz": 19.7}, "S7": {"Vzz_1e21_V_per_m2": 18.9, "asymmetry": 0.23, "isotope": "33S", "quadrupole_coupling_size_MHz": 31.8, "highest_NQR_line_MHz": 16.0}, "S8": {"Vzz_1e21_V_per_m2": -3.65, "asymmetry": 0.42, "isotope": "33S", "quadrupole_coupling_size_MHz": 6.13, "highest_NQR_line_MHz": 3.16}, "S9": {"Vzz_1e21_V_per_m2": 22.1, "asymmetry": 0.44, "isotope": "33S", "quadrupole_coupling_size_MHz": 37.1, "highest_NQR_line_MHz": 19.1}, "S10": {"Vzz_1e21_V_per_m2": 24.3, "asymmetry": 0.66, "isotope": "33S", "quadrupole_coupling_size_MHz": 40.8, "highest_NQR_line_MHz": 21.8}, "S11": {"Vzz_1e21_V_per_m2": 23.2, "asymmetry": 0.64, "isotope": "33S", "quadrupole_coupling_size_MHz": 39.0, "highest_NQR_line_MHz": 20.8}}}, "ground_state": {"method": "r²SCAN+rVV10", "program": "dft", "energy_above_hull_meV_per_atom": 0, "magnetic_order": "none"}, "notes_on_the_results": {"notes": ["By Löwdin's projections, Nb1's d orbitals hold 3.92 electrons, and dxy + dx²−y² − (dxz + dyz)/2 − dz² is +0.09, with z along the axis of Vzz; Nb2's d orbitals hold 3.90 electrons, and dxy + dx²−y² − (dxz + dyz)/2 − dz² is +0.10, with z along the axis of Vzz. These counts move charge from anions to cations, so they compare only between sites with like neighbours, and to about 0.03 electron. A positive imbalance makes Vzz more positive, but uneven p orbitals, which aren't counted, often outweigh it.", "Where the asymmetry is near 1, Vzz's sign and axis say little."]}, "run_times": {"this_property": ["r²SCAN+rVV10 single point with electric field gradients (64 atoms, 32 k-points): 1.7 min on 16 vCPUs (Intel Xeon).", "r²SCAN+rVV10 single point (64 atoms, 32 k-points): 98 s on 16 vCPUs (AMD EPYC).", "Together these used 54 vCPU-minutes."]}}